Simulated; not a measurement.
{"formula": "ZnIn4Ga", "space_group": "I422", "property": "orbital make-up of the electronic states", "method": {"name": "r²SCAN, with Löwdin's projections of the states", "program": "our DFT code", "known_error": "In our tests on 61 crystals, our DFT code and VASP agreed within 0.05 eV on a centre and 1 point on a share nine times in ten, but another choice of orbitals often changes a share by 10 to 60% of itself, and typically moves a centre by 0.1 eV, or by 0.3 for an early metal's d and 0.7 for a metal's p."}, "notes": ["Our DFT code projects the states on free atoms' orbitals, made orthogonal by Löwdin's method, and our own script averages over energy, so counts and shares are approximate.", "A shell's centre is the mean energy of the middle 80% of its filled states, over all its element's atoms, and its marks are the means around their 10% and 90% points. Its count includes its share of the bonds, so a formally empty shell has one too.", "In our tests against measurement (in arXiv:1505.05245 and arXiv:2007.11150), r²SCAN put the d states of Zn and Cd 1.6 to 3.2 eV too high.", "Energies are from the Fermi level, and states are counted down to −17 eV. A shell may have gaps between its marks, so its centre is a mean and needn't be a level. Weight in a distant band can pull a mark far out, and the centre too.", "Densities of states are of both spins, and are converged to about 5%, except beside narrow peaks and in dips. Those at the Fermi level are averaged over about 0.1 eV, so beside a steep edge they take in its tail.", "The rest of the states lies in shells that aren't named, such as most elements' outer s, or in no orbital, as between the atoms. Most metals' empty p shells aren't projected on, so their neighbours' counts and shares take in part of that weight.", "These states are calculated without spin–orbit coupling, which would split In 5p."], "values": {"filled_shells": {"Zn 3d": {"electrons_per_atom": 10.0, "centre_eV": -7.77, "lower_mark_eV": -7.9, "upper_mark_eV": -7.6}, "In 5s": {"electrons_per_atom": 1.3, "centre_eV": -4.57, "lower_mark_eV": -8.6, "upper_mark_eV": -1.0}, "In 5p": {"electrons_per_atom": 1.8, "centre_eV": -3.7, "lower_mark_eV": -8.3, "upper_mark_eV": -0.6}, "Ga 4s": {"electrons_per_atom": 1.3, "centre_eV": -5.89, "lower_mark_eV": -9.5, "upper_mark_eV": -1.3}, "Ga 4p": {"electrons_per_atom": 2.3, "centre_eV": -3.93, "lower_mark_eV": -7.8, "upper_mark_eV": -0.7}}, "states_at_the_fermi_level_per_eV_per_atom": 0.41, "mean_states_per_eV_per_atom_in_ranges_from_the_fermi_level": {"−1.5 to 0 eV": 0.39, "−0.3 to 0 eV": 0.39, "0 to 0.3 eV": 0.4, "0 to 1.5 eV": 0.41}, "shares_at_the_fermi_level_percent": {"In 5p": 52, "In 5s": 21, "Ga 4p": 12, "Ga 4s": 5, "the rest": 9}, "states_at_the_fermi_level_per_eV_per_atom_of_its_element": {"Zn 3d": 0.011, "In 5s": 0.13, "In 5p": 0.32, "Ga 4s": 0.11, "Ga 4p": 0.3}}, "structure": {"cell": {"a": 7.047, "c": 5.557}, "sites": [["Zn", "2a", 0, 0, 0], ["In", "8j", 0.1552, 0.6552, 0.25], ["Ga", "2b", 0, 0, 0.5]], "relaxed_in": "r²SCAN", "starting_structure": "a calculated one from the Alexandria database"}, "ground_state": {"method": "r²SCAN", "program": "our DFT code", "energy_above_hull_meV_per_atom": 59, "magnetic_order": "none"}, "notes_on_the_results": {"notes": ["Within 1.5 eV of the Fermi level the density of states, per eV and atom and averaged over about 0.1 eV, is highest (0.46) at the upper end of that range. Within 1.5 eV of the Fermi level it is lowest (0.35) at −1.00 eV."]}, "run_times": {"this_property": ["Our DFT code, r²SCAN single point with density of states (6 atoms, 8×8×8 k-mesh, 15×15×15 k-mesh for the density of states): 19 s on 16 vCPUs (AMD EPYC)."]}}